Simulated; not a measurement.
{"formula": "YNbO4", "space_group": "I4_1/a", "property": "core-level shift in X-ray photoemission", "of": {"line": "Nb 3d", "reference": "niobium, in space group 229"}, "method": {"name": "r²SCAN without spin–orbit coupling, with a core electron taken out of one atom in a supercell of 96 atoms, and the valence electrons relaxed (ΔSCF). Our own script subtracts the reference crystal's result", "program": "VASP 6.6.1, with our DFT code and pydefect 0.10.1 for a charged supercell's images", "known_error": "In our tests on 16 lines of oxides with a gap, 11 shifts were 0.4 to 1.5 eV above the measured ones, by 1.1 on average, and the others, which were Ti's and those of the narrow-gap Bi₂O₂Se, were up to 0.8 below them."}, "notes": ["The hole leaves the supercell charged. The screening part includes a correction of +0.44 eV for its periodic images, with the electrons' permittivity of 4.2 to 4.5 that our DFT code gives in r²SCAN.", "Counted from the valence band's top, as the known error's measurements of such crystals are too, a shift tells as much of that top as of the atom's charge. Counted from the Fermi level, as most spectra are, the line would lie higher by up to that top's real distance from the conduction band. The top is r²SCAN's, whose error differs between kinds of state, so a small shift between two crystals with unlike tops may be the functional's.", "A positive shift is a higher binding energy than the reference's. The initial-state part is from the level's depth in the ground state, and the screening part is positive where the hole is screened less well than in the reference. Satellites, vibrations and surfaces are left out.", "The level's depth is from the crystal's own cell, and the screening part from two runs of the supercell with the same settings, with the hole and without. There the hole's atom is a species of its own, and the others may have softer PAW files.", "The reference was calculated at its measured structure.", "The remaining notes are on the crystal's structure and ground state.", "A measured crystal that otherwise matches it is reported with a distortion to a lower symmetry, which the calculated one lacks.", "In a wide-gap oxide of Ti, V, Nb, Ta, Mo or W, the gap in r²SCAN is typically 0 to 15% below the measured edge of absorption, by our tests."], "values": {"binding_energy_from_the_valence_band_top_eV": 204.44, "binding_energy_shift_eV": 2.14, "initial_state_part_eV": 0.15, "screening_part_eV": 1.99, "counted_from": "the valence band's top", "reference_counted_from": "the Fermi level"}, "structure": {"origin_choice": 2, "cell": {"a": 5.198, "c": 10.983}, "sites": [["Y", "4a", 0, 0.25, 0.125], ["Nb", "4b", 0, 0.25, 0.625], ["O", "16f", 0.1774, 0, 0.2853]], "relaxed_in": "r²SCAN", "starting_structure": "a calculated one from the Materials Project"}, "ground_state": {"method": "r²SCAN", "program": "our DFT code", "energy_above_hull_meV_per_atom": 0, "magnetic_order": "none"}, "run_times": {"this_property": ["Our DFT code, r²SCAN DFPT permittivity and Born charges with their ground state (12 atoms, 75 k-points, 75-point k-mesh for the density and further k-points of its own for the field's response): 4 s on 16 vCPUs (AMD EPYC).", "pydefect, image-charge correction: 2 s on 4 vCPUs (Intel Xeon).", "Its runs, timed or not, include those on its reference."]}}